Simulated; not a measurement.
{"formula": "Sr3Mg2Cu2P4", "space_group": "P-3m1", "property": "dielectric response", "method": {"name": "r²SCAN perturbation theory, at 0 K", "program": "dft", "known_error": "In our tests against measurements, in r²SCAN, electronic permittivities over 5, in transition metals' compounds, were typically 16% too high (12 crystals), and static ones under 20 in those compounds were 13% off (10, mostly measured at room temperature)."}, "notes": ["In our tests on crystals that have gaps under 1.5 eV and no Pb or Bi, the electronic permittivity was up to 40% off.", "Our six compounds of Cu had electronic permittivities 15 to 38% too high.", "The indices and the reflectance, at normal incidence, hold well below the gap and above the vibrations, and the polarisability is by Clausius and Mossotti's relation. A single permittivity is a mean over directions, and the single index and the reflectance follow from the mean electronic permittivity. The principal indices are listed lowest first, and the birefringence is their spread.", "Tensors have x along a and y in the plane of a and b, and a Born tensor is that of the atom at its site's listed position, with a row for each direction of the field. An element's sites are numbered in the structure's order.", "The listed frequencies are harmonic, at Γ and transverse, with each degenerate set given once. Stability away from Γ wasn't calculated."], "caution": "Some of these results are doubtful; see the notes after them.", "structure": {"cell": {"a": 4.19, "c": 15.743}, "sites": [["Sr", "1a", 0, 0, 0], ["Sr", "2c", 0, 0, 0.2664], ["Mg", "2d", "1/3", "2/3", 0.4406], ["Cu", "2d", "1/3", "2/3", 0.8665], ["P", "2d", "1/3", "2/3", 0.1332], ["P", "2d", "1/3", "2/3", 0.6093]], "relaxed_in": "r²SCAN", "starting_structure": "a calculated one, made by putting other elements into a structure from the Materials Project or the Crystallography Open Database and relaxing it with the learned potential PET-OMat"}, "values": {"static_permittivity": 15.2, "electronic_permittivity": 8.81, "ionic_permittivity": 6.35, "refractive_index": 2.97, "principal_refractive_indices": [2.754, 3.07, 3.07], "birefringence": 0.315, "reflectance_below_the_gap": 0.246, "electronic_polarisability_Å3_per_formula_unit": 41.3, "static_permittivity_tensor": [[15.0, 0, 0], [0, 15.0, 0], [0, 0, 15.4]], "electronic_permittivity_tensor": [[9.42, 0, 0], [0, 9.42, 0], [0, 0, 7.59]], "born_charges_e": [{"site": "Sr1", "mean": 2.48, "tensor": [[2.27, 0, 0], [0, 2.27, 0], [0, 0, 2.91]]}, {"site": "Sr2", "mean": 2.47, "tensor": [[2.23, 0, 0], [0, 2.23, 0], [0, 0, 2.96]]}, {"site": "Mg", "mean": 1.7, "tensor": [[1.73, 0, 0], [0, 1.73, 0], [0, 0, 1.65]]}, {"site": "Cu", "mean": 0.36, "tensor": [[0.69, 0, 0], [0, 0.69, 0], [0, 0, -0.3]]}, {"site": "P1", "mean": -2.82, "tensor": [[-2.95, 0, 0], [0, -2.95, 0], [0, 0, -2.56]]}, {"site": "P2", "mean": -2.95, "tensor": [[-2.84, 0, 0], [0, -2.84, 0], [0, 0, -3.19]]}], "infrared_active_frequencies_cm-1": [71, 108, 117, 132, 153, 183, 213, 230, 336, 346], "permittivity_that_each_adds": [0.0, 0.0, 0.0, 1.23, 0.49, 1.36, 0.53, 1.59, 0.9, 0.24], "other_optical_frequencies_cm-1": [65, 99, 112, 151, 171, 233, 234, 275, 292, 342], "highest_polar_longitudinal_frequency_cm-1": 370}, "ground_state": {"method": "r²SCAN", "program": "dft", "energy_above_hull_meV_per_atom": 11, "magnetic_order": "none"}, "notes_on_the_results": {"notes": ["The k-mesh may be coarse for the vibrations. It wasn't refined further, since a small error in their forces would change the static permittivity by under 4%.", "The least direct gap is only 1.33 eV in r²SCAN, whose gaps are usually too narrow, so the electronic permittivity and the figures that grow with it may be too large. In our tests r²SCAN's ε∞ was 7% above measurement in GaAs, but 29% in Cu₂O, whose band edge has d states.", "Of the 6.35 that the ions add to the mean permittivity, 1.59 comes from the vibration at 230 cm⁻¹ (kinetic energy 80% P and 18% Cu), 1.36 from that at 183 cm⁻¹ (50% Sr and 43% P) and 1.23 from that at 132 cm⁻¹ (52% Sr, 27% Cu, 11% P and 11% Mg). The polar vibrations' mean frequency, weighted by what each adds and taken over inverse squares, is 186 cm⁻¹.", "The lowest optical vibration's kinetic energy is 52% Sr, 32% Cu and 14% P, and the highest one's 55% Mg and 44% P.", "The structure's symmetry forbids piezoelectricity.", "The remaining notes are on the crystal's structure and ground state.", "At its size, the gap in r²SCAN is typically 20 to 40% too narrow, by our tests, and can be under half the real one."]}, "run_times": {"this_property": ["r²SCAN DFPT Γ-point phonons, permittivity and Born charges with their ground state (11 atoms, 144 k-points, 576-point k-mesh for the density and further k-points of its own for the field's response): 67 s on 16 vCPUs (AMD EPYC)."]}}